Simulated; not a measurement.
{"formula": "CoCuZnGa", "space_group": "P4mm", "property": "magnetic ordering temperature, exchange couplings and magnons", "method": {"name": "r²SCAN linear response, with a classical Monte Carlo", "program": "The DFT code and UppASD 6.0.2"}, "notes": ["The spins are turned slightly, with all the electrons free to relax, and the energy is mapped on E = −Σ J e·e over pairs of unit vectors, so a positive J favours parallel spins.", "The model leaves out anisotropy, which can hold a collinear order against a small gain.", "The Curie–Weiss temperature is much rougher than an ordering temperature, and can have the wrong sign where couplings compete.", "A coupling's neighbours are the number of such pairs that an atom of its first site has, on average.", "The remaining notes are on the crystal's structure and ground state.", "r²SCAN puts the magnetic metals Cr, Fe and Co too low in energy beside many of their compounds, so one that has been made can seem unstable, most of all where that element is among its competing phases.", "r²SCAN can give a metal moments that are too large, or that the real one lacks, and can choose the wrong order."], "caution": "Some of these results are doubtful; see the notes after them.", "values": {"neel_temperature_K": null, "mean_field_temperature_K": null, "curie_weiss_temperature_K": -137, "model_keeps_the_order": false, "magnon_bandwidth_meV": null, "mean_spins_with_what_they_induce_μB": {"Co": 1.03}, "chief_couplings": [{"pair": "Co–Co", "distance_Å": 2.94, "neighbours": 2, "spins": "parallel", "J_meV": -13.4}, {"pair": "Co–Co", "distance_Å": 2.94, "neighbours": 2, "spins": "opposed", "J_meV": 6.9}, {"pair": "Co–Co", "distance_Å": 4.16, "neighbours": 4, "spins": "opposed", "J_meV": -13.9}, {"pair": "Co–Co", "distance_Å": 5.67, "neighbours": 2, "spins": "parallel", "J_meV": 16.6}, {"pair": "Co–Co", "distance_Å": 5.89, "neighbours": 2, "spins": "parallel", "J_meV": 4.0}, {"pair": "Co–Co", "distance_Å": 5.89, "neighbours": 2, "spins": "parallel", "J_meV": 2.7}, {"pair": "Co–Co", "distance_Å": 6.39, "neighbours": 8, "spins": "half opposed", "J_meV": -1.1}, {"pair": "Co–Co", "distance_Å": 6.58, "neighbours": 8, "spins": "half opposed", "J_meV": -1.5}, {"pair": "Co–Co", "distance_Å": 8.83, "neighbours": 2, "spins": "parallel", "J_meV": -1.3}, {"pair": "Co–Co", "distance_Å": 8.83, "neighbours": 2, "spins": "opposed", "J_meV": 0.2}]}, "structure": {"cell": {"a": 2.945, "c": 5.673}, "sites": [["Co", "1a", 0, 0, 0], ["Cu", "1a", 0, 0, 0.4939], ["Zn", "1b", 0.5, 0.5, 0.7496], ["Ga", "1b", 0.5, 0.5, 0.2277]], "relaxed_in": "r²SCAN", "starting_structure": "a calculated one from the Alexandria database"}, "ground_state": {"method": "r²SCAN", "program": "dft", "energy_above_hull_meV_per_atom": 73, "magnetic_order": "antiferromagnetic"}, "notes_on_the_results": {"notes": ["With all its spins parallel, the crystal lies 20 meV per spin above this order in r²SCAN, which is far less than in the model. So its spins don't follow the model, and none of these values can be relied on.", "In this calculation it is a metal.", "All of one atom's couplings add up to: Co +59.4 meV. In such a sum each counts as positive where it favours this order. The model fades them out between 12 and 24 Å, and each sum is of the faded ones, though the chief couplings are given whole. Pairs that the crystal's symmetry relates have different couplings in this order, which no Heisenberg model on a rigid lattice would give. One cause may be that the order strains the cell, so that the pairs' lengths differ from those listed by up to 0.17 Å. The couplings are therefore averaged, and then add up to: Co +102 meV. In the model, parallel spins lie 69 meV per spin above this order, with the structure held.", "In the model this order is stable against every small turn, so no spiral, canting or other order lies lower. That is for the averaged couplings. With those that were calculated, a small turn lowers this order's energy markedly, so a canted state or another order may lie lower.", "In a classical Monte Carlo (UppASD) it orders at 300 K, against 396 K in mean field. Moments this small change their size as they turn, which the model leaves out, so the temperatures may be wrong by a factor of two or more.", "Magnons, by UppASD's linear spin-wave theory without anisotropy: their band is 291 meV wide, and long waves travel at 93 km/s in the fastest direction. The long waves' speed in the slowest direction couldn't be settled. The higher magnons would be broadened by the electrons' spin flips. The model holds these small moments at a fixed size, so its magnons may be far off.", "Since the couplings that were calculated leave this order far from stable, neither its ordering temperatures nor its magnons count as values.", "The response is on a k-mesh of 864 points, with a smearing of 0.1 eV.", "A metal's distant couplings converge slowly. In our test on 142 metals of up to 16 atoms, by the force theorem, a k-mesh 1.5 times as fine, with the couplings faded out by 36 Å, changed the mean-field temperature by a median 1%. It changed those stiffnesses and magnon speeds that we would give as values by a median 3%, and one in ten by over 14%, and it reversed the order's stability against small turns in 9 of the metals.", "The remaining notes are on the crystal's structure and ground state.", "In its magnetic order, a distortion strains the crystal by up to 2.9%, which is averaged out in the structure that is given."]}, "run_times": {"this_property": ["r²SCAN single point (8 atoms, 160 k-points, spin-polarised, light settings): 16 s on 4 vCPUs (Intel Xeon).", "r²SCAN single point with exchange couplings (8 atoms, 864 k-points, spin-polarised): 15 min on 8 vCPUs (Intel Xeon).", "UppASD, classical Heisenberg Monte Carlo temperature scan with the model's ground state and spin waves (2 spins and 1,174 couplings per cell, supercells of some thousands of spins): 3.8 min on 4 vCPUs (AMD EPYC).", "Together these used 2.2 vCPU-hours."]}}